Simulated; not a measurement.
{"formula": "Pt2SeS", "space_group": "P-4m2", "property": "spin–orbit splittings at the band edges", "method": {"name": "r²SCAN with spin–orbit coupling", "program": "dft", "known_error": "In our tests on 11 semiconductors with no atom heavier than tellurium, r²SCAN's split-off energies were typically 5% under the measured ones (in Carrier and Wei, arXiv:cond-mat/0403409), while its gaps are usually too narrow, and its spin splittings have had only one test against measurement (Sakano et al., arXiv:1205.3005)."}, "notes": ["The bands, and so the gap, were made self-consistent with spin–orbit coupling, with no atom moved."], "caution": "Some of these results are doubtful; see the notes after them.", "structure": {"cell": {"a": 3.58, "c": 6.277}, "sites": [["Pt", "2g", 0, 0.5, 0.26], ["Se", "1a", 0, 0, 0], ["S", "1d", 0, 0, 0.5]], "relaxed_in": "r²SCAN", "starting_structure": "a calculated one, made by putting other elements into a structure from the Materials Project or the Crystallography Open Database and relaxing it with the learned potential PET-OMat"}, "values": {"r²SCAN_gap_without_the_coupling_eV": 0.53, "r²SCAN_gap_with_the_coupling_eV": 0.45, "valence_top_at": "M", "conduction_bottom_at": "M", "valence_spin_splitting_meV": 0, "valence_spin_splitting_coefficient_α_eV_Å": "under 0.05", "conduction_spin_splitting_meV": 0, "conduction_spin_splitting_coefficient_α_eV_Å": 0.08}, "ground_state": {"method": "r²SCAN", "program": "dft", "energy_above_hull_meV_per_atom": 23, "magnetic_order": "none"}, "notes_on_the_results": {"notes": ["r²SCAN's gap with the coupling, 0.45 eV, is well under HSE06's with spin–orbit coupling, 1.38, which can make the spin splittings many times too large.", "Without the coupling, neither edge is a threefold level that lies clear of the other bands, so no split-off energy is given.", "Spins at the valence edge: the band's two branches lie within 1 meV of each other. Near M they have no splitting that is linear in k, or one with a coefficient under 0.05 eV Å. The fit gives about 0.034, which is too small to be resolved here.", "Spins at the conduction edge: the band's two branches lie within 1 meV of each other. Near M they part by 2αk, with a linear coefficient α of 0.08 eV Å across [0 0 1] and next to nothing along it. The spins turn the opposite way to k as k goes round the point, in Dresselhaus's pattern. Their component along any one axis makes up at most 50% of their squared length, with each direction of k weighted by its splitting squared. Rashba's pattern makes up 0% of the spins' squared length, with the same weights.", "The remaining notes are on the crystal's structure and ground state.", "At its size, the gap in r²SCAN is typically 20 to 40% too narrow, by our tests, and can be under half the real one."]}, "run_times": {"this_property": ["r²SCAN+SOC single point with band energies (4 atoms, 192 k-points, with a search for the band edges over many further k-points): 12 s on 16 vCPUs (AMD EPYC)."]}}